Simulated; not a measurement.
{"formula": "Sc2Rh4Ga3", "space_group": "C2/m", "property": "electric field gradients and quadrupole couplings", "method": {"name": "r²SCAN", "program": "dft", "known_error": "In our tests on 74 crystals, 83 quadrupole couplings of various elements lay typically 10% from the measured ones, and within 25% four times in five, though small ones can be far off."}, "notes": ["The gradients are for atoms at rest. Vzz is the tensor's principal value of largest size. A coupling is the size of eQVzz/h, for the isotope's tabulated quadrupole moment Q (Stone, IAEA, INDC(NDS)-0833, 2021). A site's number counts its element's sites in the structure's order."], "caution": "Some of these results are doubtful; see the notes after them.", "values": {"sites": {"Sc": {"Vzz_1e21_V_per_m2": 2.37, "asymmetry": 0.48, "isotope": "45Sc", "quadrupole_coupling_size_MHz": 12.6, "highest_NQR_line_MHz": 2.64}, "Rh1": {"Vzz_1e21_V_per_m2": -3.38, "asymmetry": 0.96}, "Rh2": {"Vzz_1e21_V_per_m2": -2.35, "asymmetry": 0.21}, "Ga1": {"Vzz_1e21_V_per_m2": 1.26, "asymmetry": 0.0, "Vzz_axis": "towards a neighbouring Rh", "isotope": "69Ga", "quadrupole_coupling_size_MHz": 5.2, "highest_NQR_line_MHz": 2.6}, "Ga2": {"Vzz_1e21_V_per_m2": -4.46, "asymmetry": 0.11, "Vzz_axis": "towards a neighbouring Ga", "isotope": "69Ga", "quadrupole_coupling_size_MHz": 18.4, "highest_NQR_line_MHz": 9.24}}}, "structure": {"cell": {"a": 7.777, "b": 4.294, "c": 8.172, "beta": 94.72}, "sites": [["Sc", "4i", 0.3137, 0, 0.7777], ["Rh", "4i", 0.0353, 0, 0.3313], ["Rh", "4i", 0.3453, 0, 0.1048], ["Ga", "2a", 0, 0, 0], ["Ga", "4i", 0.3562, 0, 0.4192]], "relaxed_in": "r²SCAN", "starting_structure": "a calculated one from the Alexandria database"}, "ground_state": {"method": "r²SCAN", "program": "dft", "energy_above_hull_meV_per_atom": 90, "magnetic_order": "none"}, "notes_on_the_results": {"notes": ["By Löwdin's projections, Ga1's p orbital along the axis of Vzz holds 0.81 electrons, and the two across it 0.81 each on average; Ga2's p orbital along the axis of Vzz holds 0.82 electrons, and the two across it 0.75 each on average. These counts move charge from anions to cations, so they compare only between sites with like neighbours, and to about 0.03 electron. In our tests an imbalance of under 0.2 electron followed the gradient poorly.", "At Sc, Rh1 and Rh2, a coarser mesh of k-points may change the gradient by up to a quarter, or by 0.04 × 10²¹ V/m² where it is small.", "Where the asymmetry is near 1, Vzz's sign and axis say little."]}, "run_times": {"this_property": ["r²SCAN single point with electric field gradients, 2 runs (9 atoms): 37 s (2,904 k-points) and 42 s (1,440 k-points) on 16 vCPUs.", "r²SCAN single point (9 atoms, 720 k-points): 18 s on 16 vCPUs (Intel Xeon).", "Together these used 26 vCPU-minutes."]}}